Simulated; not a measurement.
{"formula": "Ca2Cu3Ga4", "space_group": "Fmmm", "property": "electric field gradients and quadrupole couplings", "method": {"name": "r²SCAN", "program": "dft", "known_error": "In our tests on 74 crystals, 83 quadrupole couplings of various elements lay typically 10% from the measured ones, and within 25% four times in five, though small ones can be far off."}, "notes": ["The gradients are for atoms at rest. Vzz is the tensor's principal value of largest size. A coupling is the size of eQVzz/h, for the isotope's tabulated quadrupole moment Q (Stone, IAEA, INDC(NDS)-0833, 2021). A site's number counts its element's sites in the structure's order."], "caution": "Some of these results are doubtful; see the notes after them.", "structure": {"cell": {"a": 5.28, "b": 9.583, "c": 12.698}, "sites": [["Ca", "8i", 0, 0, 0.363], ["Cu", "4a", 0, 0, 0], ["Cu", "8e", 0.25, 0.25, 0], ["Ga", "16m", 0, 0.1795, 0.157]], "relaxed_in": "r²SCAN", "starting_structure": "a calculated one from the Alexandria database"}, "values": {"sites": {"Ca": {"Vzz_1e21_V_per_m2": -1.65, "asymmetry": 0.27, "isotope": "43Ca", "quadrupole_coupling_size_MHz": 1.63, "highest_NQR_line_MHz": 0.346}, "Cu1": {"Vzz_1e21_V_per_m2": -2.98, "asymmetry": 0.41, "Vzz_axis": "along b", "isotope": "63Cu", "quadrupole_coupling_size_MHz": 15.8, "highest_NQR_line_MHz": 8.15}, "Cu2": {"Vzz_1e21_V_per_m2": 1.64, "asymmetry": 0.65, "Vzz_axis": "along b", "isotope": "63Cu", "quadrupole_coupling_size_MHz": 8.71, "highest_NQR_line_MHz": 4.65}, "Ga": {"Vzz_1e21_V_per_m2": -5.81, "asymmetry": 0.03, "isotope": "69Ga", "quadrupole_coupling_size_MHz": 24.0, "highest_NQR_line_MHz": 12.0}}}, "ground_state": {"method": "r²SCAN", "program": "dft", "energy_above_hull_meV_per_atom": 124, "magnetic_order": "none"}, "notes_on_the_results": {"notes": ["By Löwdin's projections, Cu1's d orbitals hold 9.75 electrons, and dxy + dx²−y² − (dxz + dyz)/2 − dz² is +0.01, with z along the axis of Vzz; Cu2's d orbitals hold 9.71 electrons, and dxy + dx²−y² − (dxz + dyz)/2 − dz² is −0.04, with z along the axis of Vzz. These counts move charge from anions to cations, so they compare only between sites with like neighbours, and to about 0.03 electron. A positive imbalance makes Vzz more positive, but uneven p orbitals, which aren't counted, often outweigh it.", "At Ca and Ga, a coarser mesh of k-points may change the gradient by up to a quarter, or by 0.04 × 10²¹ V/m² where it is small."]}, "run_times": {"this_property": ["r²SCAN single point with electric field gradients, 2 runs (9 atoms): 18 s (1,280 k-points) and 27 s (2,916 k-points) on 16 vCPUs (AMD EPYC).", "r²SCAN single point (9 atoms, 675 k-points): 35 s on 4 vCPUs (AMD EPYC).", "Together these used 14 vCPU-minutes."]}}